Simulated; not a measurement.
{"formula": "CuGeO3", "space_group": "R-3", "property": "pair of antisites", "of": {"defect": "Cu and Ge on each other's sites", "charge": 0}, "method": {"name": "r²SCAN supercell, relaxed in a fixed cell", "program": "dft", "known_error": "It wasn't checked against measurement; in seven tests a larger cell changed it by up to 0.34 eV, and may change it by more where the two atoms aren't neighbours or leave their sites."}, "notes": ["Two nearby atoms of unlike elements, from among Cu and Ge, were exchanged in an antiferromagnetic supercell of 60 atoms that repeats every 10.1 Å, and all atoms were relaxed in the fixed cell.", "Only the neutral defect was calculated, though in a crystal with a gap a charged one may cost less.", "The remaining notes are on the crystal's structure and ground state.", "r²SCAN can choose the wrong magnetic order, or give one to a crystal that really has none."], "caution": "The crystal's structure or ground state is in some doubt; see the notes after the results.", "structure": {"cell": {"a": 14.896, "c": 7.981}, "sites": [["Cu", "18f", 0.0098, 0.4101, 0.4479], ["Ge", "18f", 0.0412, 0.8207, 0.5356], ["O", "18f", 0.0104, 0.7073, 0.4226], ["O", "18f", 0.0469, 0.5474, 0.3734], ["O", "18f", 0.0732, 0.1826, 0.4002]], "relaxed_in": "r²SCAN", "starting_structure": "a calculated one from the Materials Cloud three-dimensional crystals database, as copied in the data set Massive Atomic Diversity"}, "values": {"energy_to_exchange_two_nearby_atoms_eV": 3.78}, "ground_state": {"method": "r²SCAN", "program": "dft", "energy_above_hull_meV_per_atom": 53, "magnetic_order": "antiferromagnetic"}, "notes_on_the_results": {"notes": ["The cheapest pair is Cu–Ge (3.18 Å), whose exchange takes 3.78 eV.", "The mean distance to the atoms that were nearest to each site goes from 1.92 to 1.79 Å with Ge on Cu's site (4 O, which end at 1.68 to 1.83 Å) and from 1.75 to 2.03 Å with Cu on Ge's site (4 O, which end at 1.81 to 2.60 Å). The distances that shorten by 0.4 Å or more, to under 3.6 Å, are 1 O–O from 3.81 to 3.26 Å and 1 O–O from 4.36 to 3.59 Å. One O atom moves by 1.0 Å.", "The exchanged atoms' moments: Cu +0.6 μB, against −0.6 on its own site. Each is counted in a sphere whose size follows the atom's shortest bond, so part of a change can come from that. It has a net moment of 2.00 μB. The crystal's gap in r²SCAN is 1.76 eV, and the swap leaves 6.0 electrons in it, about 0.5 eV above the valence band (from 0.3 to 0.8 eV in this cell), and 2.0 empty states in it, about 1.3 eV above the valence band. Further filled levels lie up to about 0.3 eV above the valence band.", "A learned potential (PET-OMat) finds the crystal itself ready to distort, which may be its own error, so DFT started from the undistorted crystal. Other minima weren't looked for, and one may be lower. Also relaxed: Cu–Ge (3.13 Å), 0.02 eV higher; Cu–Ge (3.40 Å), 0.14 eV higher; Cu–Ge (3.23 Å), 0.37 eV higher.", "The remaining notes are on the crystal's structure and ground state.", "Another structure of this formula, a measured one (COD 1539510) in space group Pmma, lies 17 meV per atom below the crystal.", "Without a U, the gap in r²SCAN of a compound with moments on an open d shell can be several times too narrow."]}, "run_times": {"this_property": ["The learned potential PET-OMat, relaxations of a supercell with an antisite pair (60 atoms, 4 defect positions): 63 s on 16 vCPUs (Intel Xeon).", "r²SCAN relaxation in a fixed cell, 7 runs (60 atoms, 2×2×2 k-mesh, spin-polarised): from 54 s (4 steps) to 2.4 min (11 steps) on 16 vCPUs (AMD EPYC), summing to 11 min.", "r²SCAN single point, 9 runs (60 atoms, spin-polarised): from 23 s to 3.0 min (both of those: 3×3×3 k-mesh) on 16 vCPUs (AMD EPYC), summing to 12 min.", "Together these used 6.5 vCPU-hours.", "Its runs, timed or not, include those on the perfect crystal."]}}